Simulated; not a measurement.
{"formula": "Ni2CoSe4", "space_group": "C2/m", "property": "phonon-limited electrical resistivity", "method": {"name": "An attempt at harmonic phonons and their coupling to each spin's electrons by linear response in PBEsol, without spin–orbit coupling", "program": "dft", "known_error": "It leaves out magnons and disorder of the spins, and in our tests it gave 0.24 to 0.79 times the measured resistivities of seven magnets that are ordered at 300 K, and Fe's current a polarisation of 21%, against 77% measured in a film (arXiv:2412.20531)."}, "notes": ["It's in PBEsol since we don't run r²SCAN's linear response on magnets.", "The remaining notes are on the crystal's structure and ground state.", "Without a U, r²SCAN can turn an insulating sulfide or selenide with moments into a metal, as r²SCAN did GaV₄S₈ in our tests, though most such metals had no gap in HSE06 either.", "r²SCAN can give a metal moments that are too large, or that the real one lacks, and can choose the wrong order."], "caution": "The crystal's structure or ground state is in some doubt; see the notes after the results.", "values": {"resistivity_300K_microohm_cm": null}, "structure": {"cell": {"a": 11.957, "b": 3.628, "c": 6.164, "beta": 119.15}, "sites": [["Ni", "4i", 0.2649, 0, 0.285], ["Co", "2a", 0, 0, 0], ["Se", "4i", 0.117, 0, 0.4489], ["Se", "4i", 0.3681, 0, 0.0246]], "relaxed_in": "r²SCAN", "starting_structure": "a calculated one from the Materials Cloud three-dimensional crystals database, as copied in the data set Massive Atomic Diversity"}, "ground_state": {"method": "r²SCAN", "program": "dft", "energy_above_hull_meV_per_atom": 69, "magnetic_order": "antiferromagnetic"}, "notes_on_the_results": {"notes": ["No value is given. PBEsol loses its moments, so the response would be of another state than the ground state's. Either state may be the real one.", "The remaining notes are on the crystal's structure and ground state.", "The crystal lies 69 meV per atom above another structure of this formula, one built by analogy with a form of Ni₂CoS₄, in space group Imma.", "In its magnetic order, a distortion strains the crystal by up to 0.4%, which is averaged out in the structure that is given."]}, "run_times": {"this_property": ["PBEsol single point (14 atoms, 48 k-points, spin-polarised): 19 s on 4 vCPUs (AMD EPYC).", "PBEsol single point, 2 runs (14 atoms, 384 k-points): 21 s and 25 s (spin-polarised) on 16 vCPUs (AMD EPYC).", "PBEsol relaxation (14 atoms, 180 k-points, 7 steps): 31 s on 16 vCPUs (AMD EPYC).", "Together these used 22 vCPU-minutes."]}}